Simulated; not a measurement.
{"formula": "Rb3GaP2", "space_group": "Ibam", "property": "refractive index and optical absorption", "method": {"name": "r²SCAN+rVV10 by independent particles, moved to HSE06's gap, without excitons, local fields, phonons or spin–orbit coupling", "program": "dft", "known_error": "In our tests on 54 crystals with direct gaps over 1.2 eV, it missed the refractive index measured below the gap by 3% on average, while Abbe numbers were about a quarter too high, and absorption near the edge was often only half the measured."}, "notes": ["The onsets share the error of HSE06's gap. In our tests on 150 semiconductors to which it gave 1 to 4 eV, HSE06 missed the measured gap by 0.3 eV on average, and was up to about 1 eV too narrow in ionic ones."], "caution": "The crystal's structure or ground state is in some doubt; see the notes after the results.", "values": {"refractive_index_at_long_wavelengths": 2.51, "electronic_permittivity": 6.32, "refractive_index_at_589_nm": 2.95, "refractive_index_at_589_nm_by_polarisation": {"along a": 3.06, "along b": 2.89, "along c": 2.92}, "birefringence_at_long_wavelengths": 0.141, "birefringence_at_589_nm": 0.17, "abbe_number": null, "onset_of_direct_absorption_at_1_per_μm_eV": 1.54, "onset_above_band_gap_eV": 0.25, "onset_of_direct_absorption_at_10_per_μm_eV": 2.24, "direct_absorption_at_589_nm_per_μm": 8.4, "efficiency_of_an_ideal_solar_cell_0.5_μm_thick_by_direct_absorption_percent": 25.1}, "structure": {"cell": {"a": 7.911, "b": 14.377, "c": 6.625}, "sites": [["Rb", "4a", 0, 0, 0.25], ["Rb", "8j", 0.2115, 0.323, 0], ["Ga", "4b", 0.5, 0, 0.25], ["P", "8j", 0.1685, 0.5864, 0]], "relaxed_in": "r²SCAN+rVV10", "starting_structure": "a calculated one from the Alexandria database"}, "ground_state": {"method": "r²SCAN+rVV10", "program": "dft", "energy_above_hull_meV_per_atom": 45, "magnetic_order": "none"}, "notes_on_the_results": {"notes": ["Every transition is moved up by 0.43 eV, which makes the least direct gap 1.30 eV, as in HSE06. That is also its band gap, to within 0.02 eV.", "The transition across r²SCAN+rVV10's least direct gap, at Γ, is forbidden or nearly so: its Kane energy 2|p|²/m is under 0.01 eV. The first transition at that point whose mean Kane energy is 1 eV or more lies 0.22 eV higher.", "Some polarisation reaches 1 per μm at 1.52 eV, and at 1.79 eV all of them do, a spread of 0.27 eV. By axis, it is first reached at 1.52 eV along a, 1.55 eV along b and 1.79 eV along c.", "Up to 8 eV, the mean ε₂, smoothed by 0.1 eV, has peaks of 6.0 at 3.4 eV and 9.6 at 4.7 eV.", "Light of 589 nm lies above the direct gap, so the index there is the real part of a complex one, which we haven't tested and which can change fast with the wavelength. The mean index doesn't rise from 656 nm to 486, where it is 2.91 and 2.83, so it has no Abbe number.", "Sunlight (AM1.5G) offers 36.0 mA/cm² above the band gap of 1.29 eV, of which a film 500 nm thick on a mirror, with no reflection at its front, absorbs 27.5. With only the radiative loss of a perfect absorber with that gap, a film's efficiency would be 25.1%.", "The remaining notes are on the crystal's structure and ground state.", "The crystal lies 45 meV per atom above another structure of this formula, one from the Materials Project in space group Pbca.", "At its size, the gap in r²SCAN+rVV10 is typically 20 to 40% too narrow, by our tests, and can be under half the real one."]}, "run_times": {"this_property": ["HSE06 single point with band energies (12 atoms, 48 k-points, bands at 5 k-points): 12 s on 16 vCPUs (AMD EPYC).", "r²SCAN+rVV10 single point with independent-particle optics (12 atoms, 96 k-points, 48-point k-mesh for the optics, 116 bands, k·p interpolation between the k-points): 30 s on 4 vCPUs (AMD EPYC).", "r²SCAN+rVV10 single point with independent-particle optics (12 atoms, 96 k-points, 1 k-point for the optics, 20 empty bands): 23 s on 4 vCPUs (AMD EPYC).", "Together these used 6.7 vCPU-minutes."]}}